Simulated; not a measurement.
{"material": "AlN with Sc on 50% of the cation sites, with the dopants in quasi-random arrangement 3, stress-free", "series": ["AlN with 24 Sc on cation sites, in a cell of 48 formula units, stress-free: the dopants' arrangement changes", "AlN with n Sc on cation sites, in a cell of 48 formula units, with the dopants in quasi-random arrangement 3, stress-free: the number n changes"], "method": "Plane-wave PAW DFT in our DFT code, with static nuclei, in a neutral periodic cell of 48 formula units, Al24Sc24N48. Structures were searched with the learned potential PET-MAD, which also proposed the steps, and relaxed on r²SCAN+rVV10's forces at the k-point (¼, ¼, ¼). Values in r²SCAN, PBEsol and LDA are each relaxed again in that functional, on its own lattice, and HSE06's are single points on the r²SCAN+rVV10 structures. Energies, gaps and charges are taken on four k-points that include Γ, after a search for lower electronic states, which also tries spin in the main method, and in the others if the gap is narrow. A gap is between the last filled and the first empty level there, a defect's included. The smooth cutoff is centred at 570 eV, or 510 eV in HSE06. The cell's size and c/a are free, and it keeps its hexagonal shape. The cations are in one fixed quasi-random arrangement. Coordinations are Hoppe's effective ones, with their weighted bond lengths. The dopants' and vacancies' sites aren't searched again in the reversed state, so it can differ in energy. Uniform reversal is a climbing elastic band on which the columns of atoms along c are held in step. The atoms are otherwise free. A barrier is its top over the starting state. That top wasn't tested for a second unstable direction, so a lower way may lie beside it. The polarisation is half the charge that a reversal moves along c, by Berry phases. Those phases, and the images' and the reversed state's energies, are at (¼, ¼, ¼). The steepest slope is the field along c at which the band's own path would run downhill throughout. Nothing is relaxed in a field, so it only estimates the intrinsic coercive field. Real films switch by nuclei and moving walls, at lower fields. The free path holds no atoms, and its barrier depends on the cell's size. It was searched with PET-MAD, on which its way between the saddles rests. The other methods have only the saddle that is highest in the main one.", "known_errors": ["The checks against measurements give mean differences, for r²SCAN+rVV10 unless another method is named. Our marks were set beforehand. A value's is in brackets, and changes between compositions or stresses have to be within 50% of their size, with 80% going the right way.", "The polarisation, against the remanent one of AlScN, AlBN, AlYN, AlGdN, GaScN and ZnMgO films: 7% off on 15 values (mark 10%); the changes are 37% off; 6 of 6 go the right way. This met our marks.", "The steepest slope of a uniform reversal's energy against its polarisation, in stress-free cells, against alloy films' coercive fields: 4.0 times as large on 9 values (mark 50%). This missed our marks. In clamped AlScN it's 6 times. Films switch by nuclei and moving walls.", "That slope's relative changes, against those of coercive fields: the changes are 39% off; 12 of 14 go the right way. This met our marks.", "Barriers have no measured values. Other dopants weren't checked, nor the effects of vacancies.", "VASP's r²SCAN+rVV10 differs by 1% on 6 barriers (of 228 meV per formula unit on average).", "In undoped crystals, on 24 barriers (of 409 meV per formula unit on average), the differences from the RPA are 3% for r²SCAN+rVV10, 4% for r²SCAN, 8% for PBEsol, 4% for LDA and 2% for HSE06.", "The free path is searched twice, the second time harder, and the lower sound one is kept. ", "Our DFT code warns that the Berry phases' mesh is coarse, but 2×2×4 k-points changed 7 polarisations by 0.2% at most.", "Another quasi-random arrangement of the dopants changed 12 uniform barriers by 4% on average, and 19 meV per formula unit at most."], "doubts": ["Some of these results are doubtful; see the notes after them."], "starting_state": {"r²SCAN+rVV10": {"a_A": 3.381, "c_A": 4.832, "c_over_a": 1.429, "mean_u": 0.419, "least_and_most_buckling_of_a_column_A": [0.21, 0.53], "volume_per_cation_site_A3": 23.92, "by_element": {"Al": {"coordination": 3.9, "bond_A": 1.915, "bader_charge_e": 2.49}, "Sc": {"coordination": 4.1, "bond_A": 2.094, "bader_charge_e": 1.88}, "N": {"coordination": 3.8, "bond_A": 1.984, "bader_charge_e": -2.19}}}, "gap_eV": {"r²SCAN+rVV10": 2.81, "HSE06": 3.63}}, "uniform_reversal": {"by the layered hexagonal structure": {"motion": "Each buckled layer flattens, and buckles the other way.", "barrier_meV_per_formula_unit": {"r²SCAN+rVV10": 20.1, "r²SCAN": 28.3, "HSE06": 19.4}, "polarisation_uC_per_cm2": {"r²SCAN+rVV10": 82.1, "r²SCAN": 88.1}, "steepest_slope_as_a_field_there_and_back_MV_per_cm": {"r²SCAN+rVV10": [4.3, 3.4], "r²SCAN": [5.2, 4.5]}, "reversed_state's_energy_meV_per_formula_unit": {"r²SCAN+rVV10": 5.2, "r²SCAN": 5.1}, "r²SCAN+rVV10": {"anions'_mean_travel_against_the_cations_A": 0.781, "effective_charge_of_an_anion_over_that_travel_e": -3.14, "images": {"charge_switched_uC_per_cm2": [0.0, 6.7, 15.1, 24.7, 36.0, 47.1, 72.1, 100.8, 119.9, 136.0, 147.9, 156.7, 164.2], "energy_meV_per_formula_unit": [0.0, 1.7, 6.6, 12.6, 17.4, 18.9, 14.8, 16.7, 19.5, 16.6, 11.2, 6.9, 5.2], "largest_force_left_eV_per_A": 0.04}}, "top": {"r²SCAN+rVV10": {"a_A": 3.467, "c_A": 4.464, "c_over_a": 1.288, "mean_u": 0.5348, "least_and_most_buckling_of_a_column_A": [-0.21, -0.08], "volume_per_cation_site_A3": 23.23, "by_element": {"Al": {"coordination": 4.1, "bond_A": 1.953, "bader_charge_e": 2.5}, "Sc": {"coordination": 4.7, "bond_A": 2.12, "bader_charge_e": 1.88}, "N": {"coordination": 4.2, "bond_A": 2.023, "bader_charge_e": -2.19}}}, "gap_eV": {"r²SCAN+rVV10": 1.75, "HSE06": 2.53}}}}, "lowest_free_path_found": {"search": "PET-MAD relaxed 10 paths, towards 1 reversed state. The one that was kept, by its r²SCAN+rVV10 top, began as the route by the layered hexagonal structure, taken as a moving front. It has 4 high summits in PET-MAD, of which r²SCAN+rVV10 refined 1.", "barrier_meV_per_formula_unit": {"r²SCAN+rVV10": 14.8, "r²SCAN": 23.0, "HSE06": 14.2}, "r²SCAN+rVV10": {"barrier_eV_per_cell": 0.71, "barrier_over_the_lowest_uniform_one": 0.74, "columns_at_the_top": {"under a fifth of the way": 0, "on their way": 24, "over four fifths of the way": 0}}, "top": {"r²SCAN+rVV10": {"a_A": 3.477, "c_A": 4.422, "c_over_a": 1.272, "mean_u": 0.4752, "least_and_most_buckling_of_a_column_A": [0.0, 0.25], "volume_per_cation_site_A3": 23.15, "by_element": {"Al": {"coordination": 4.2, "bond_A": 1.962, "bader_charge_e": 2.5}, "Sc": {"coordination": 4.8, "bond_A": 2.125, "bader_charge_e": 1.88}, "N": {"coordination": 4.3, "bond_A": 2.033, "bader_charge_e": -2.19}}}, "gap_eV": {"r²SCAN+rVV10": 1.57, "HSE06": 2.35}}}, "changes": {"from": "AlN with Sc on 50% of the cation sites, stress-free", "the barrier to uniform reversal by the layered hexagonal structure, in meV per formula unit": {"r²SCAN+rVV10": 3.0, "r²SCAN": 3.4, "HSE06": 2.9, "methods_agree_on_the_sign": "yes among these, but the wurtzite phase isn't kept in PBEsol and LDA", "note": "The other case's record lists a doubt on this."}, "the barrier on the lowest free path found, in meV per formula unit": {"r²SCAN+rVV10": 2.0, "HSE06": 2.0, "methods_agree_on_the_sign": "too close to tell among these, but the wurtzite phase isn't kept in PBEsol and LDA, and there is no value in r²SCAN", "note": "In the other case the free path's top may not be its true saddle. Its record lists a further doubt on this."}, "the polarisation that reverses by the layered hexagonal structure, in μC/cm²": {"r²SCAN+rVV10": 2.8, "r²SCAN": 2.2, "methods_agree_on_the_sign": "yes among these, but the wurtzite phase isn't kept in PBEsol and LDA", "note": "The other case's record lists a doubt on this."}}, "r²SCAN+rVV10_structure_at_the_top_by_the_layered_hexagonal_structure": {"cell_A": [[10.401, 0.0, 0.0], [0.0, 12.01, 0.0], [0.0, 0.0, 8.928]], "fractional_positions": {"Al": "0.0048 0.0019 0.9704; 0.1718 0.2430 0.9722; 0.1747 0.4071 0.2126; 0.9964 0.0064 0.4660; 0.1752 0.2480 0.4639; 0.1701 0.9216 0.7149; 0.3272 0.0045 0.9609; 0.3351 0.1649 0.2130; 0.4930 0.2493 0.4704; 0.3375 0.1671 0.7233; 0.4998 0.4152 0.7136; 0.3360 0.4966 0.9624; 0.4960 0.9227 0.2143; 0.3312 0.4910 0.4749; 0.3386 0.6631 0.7142; 0.4992 0.9243 0.7242; 0.8315 0.2444 0.9559; 0.6672 0.0025 0.4690; 0.8315 0.2437 0.4834; 0.6579 0.1682 0.7103; 0.8271 0.4093 0.7147; 0.8341 0.7550 0.9625; 0.8331 0.9197 0.2129; 0.6634 0.6694 0.7174", "Sc": "0.0006 0.1690 0.2233; 0.0064 0.1661 0.7231; 0.1776 0.4078 0.7290; 0.0013 0.4884 0.9741; 0.1687 0.7551 0.9680; 0.9969 0.6646 0.2212; 0.1675 0.9245 0.2267; 0.0063 0.4869 0.4741; 0.1669 0.7510 0.4789; 0.9949 0.6619 0.7255; 0.4992 0.2494 0.9715; 0.4920 0.4142 0.2283; 0.3380 0.0090 0.4809; 0.4948 0.7536 0.9684; 0.3313 0.6594 0.2272; 0.4980 0.7575 0.4775; 0.6639 0.0024 0.9776; 0.6646 0.1632 0.2359; 0.8320 0.4073 0.2260; 0.6666 0.5014 0.9689; 0.6678 0.6773 0.2223; 0.6646 0.4990 0.4778; 0.8333 0.7628 0.4776; 0.8327 0.9262 0.7296", "N": "0.9873 0.9988 0.2376; 0.1817 0.2491 0.2348; 0.0074 0.1684 0.4860; 0.1793 0.4032 0.4912; 0.0139 0.9962 0.7453; 0.1816 0.2395 0.7483; 0.9978 0.1689 0.9827; 0.1828 0.4053 0.9862; 0.0136 0.4854 0.2316; 0.1655 0.7524 0.2369; 0.9976 0.6617 0.4883; 0.1555 0.9272 0.4901; 0.9912 0.4854 0.7354; 0.1799 0.7561 0.7318; 0.9896 0.6682 0.9803; 0.1682 0.9301 0.9866; 0.3451 0.0093 0.2406; 0.4880 0.2432 0.2433; 0.3339 0.1780 0.4974; 0.4904 0.4087 0.4916; 0.3337 0.0023 0.7372; 0.4996 0.2513 0.7329; 0.3260 0.1598 0.9863; 0.4914 0.4211 0.9865; 0.3203 0.4905 0.2481; 0.4940 0.7654 0.2363; 0.3339 0.6514 0.4917; 0.5123 0.9276 0.5007; 0.3474 0.5038 0.7361; 0.4977 0.7529 0.7329; 0.3307 0.6527 0.9853; 0.4830 0.9263 0.9840; 0.6648 0.9871 0.2386; 0.8317 0.2437 0.2585; 0.6597 0.1655 0.4894; 0.8310 0.4021 0.4932; 0.6545 0.0106 0.7409; 0.8185 0.2480 0.7273; 0.6767 0.1720 0.9921; 0.8304 0.3992 0.9837; 0.6657 0.5042 0.2378; 0.8363 0.7651 0.2397; 0.6664 0.6713 0.4924; 0.8332 0.9390 0.4911; 0.6648 0.5000 0.7310; 0.8216 0.7505 0.7370; 0.6757 0.6777 0.9819; 0.8456 0.9156 0.9869"}}, "notes_on_the_results": {"doubts": ["In PBEsol, the wurtzite phase flattened into the non-polar layered structure. It ended with a mean buckling of -0.01 Å, 24 columns flat, and its atoms 0.11 Å rms sideways from their sites.", "In LDA, the wurtzite phase flattened into the non-polar layered structure. It ended with a mean buckling of 0.0 Å, 24 columns flat, and its atoms 0.11 Å rms sideways from their sites.", "The free path's top lies at 0.10 eV a cell in PET-MAD and 0.67 in r²SCAN+rVV10, where an atom has moved 0.28 Å from the path. So the search is a poor guide here, and it wasn't tested that this saddle still joins the two states."]}, "run_times": ["one route's r²SCAN+rVV10 relaxations and elastic bands in our DFT code, with starts and steps from PET-MAD (96 atoms): 684 s on 8 vCPUs (AMD EPYC).", "a search for paths with PET-MAD, and its r²SCAN+rVV10 saddles in our DFT code (96 atoms): 2,462 s on 16 vCPUs (AMD EPYC).", "a search for paths with PET-MAD, and its r²SCAN+rVV10 saddles in our DFT code (96 atoms): 9,371 s on 8 vCPUs (AMD EPYC).", "r²SCAN+rVV10 single points in our DFT code, with a search for lower electronic states and Bader charges (96 atoms): 572 s on 8 vCPUs (AMD EPYC).", "the phases, bands and saddle relaxed again in r²SCAN, in our DFT code, with steps from PET-MAD (96 atoms): 838 s on 8 vCPUs (Intel Xeon).", "r²SCAN single points in our DFT code, with a search for lower electronic states (96 atoms): 588 s on 8 vCPUs (Intel Xeon).", "the phases, bands and saddle relaxed again in PBEsol, in our DFT code, with steps from PET-MAD (96 atoms): 177 s on 8 vCPUs (AMD EPYC).", "PBEsol single points in our DFT code, with a search for lower electronic states (96 atoms): 49 s on 8 vCPUs (AMD EPYC).", "the phases, bands and saddle relaxed again in LDA, in our DFT code, with steps from PET-MAD (96 atoms): 307 s on 8 vCPUs (Intel Xeon).", "LDA single points in our DFT code, with a search for lower electronic states (96 atoms): 844 s on 8 vCPUs (Intel Xeon).", "HSE06 single points in our DFT code, with a search for lower electronic states (96 atoms): 2,397 s on 16 vCPUs (Intel Xeon).", "r²SCAN+rVV10 single points in our DFT code, with a search for lower electronic states and Berry phases (96 atoms): 222 s on 16 vCPUs (AMD EPYC).", "r²SCAN single points in our DFT code, with a search for lower electronic states and Berry phases (96 atoms): 381 s on 8 vCPUs (AMD EPYC)."]}